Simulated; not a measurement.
{"formula": "Rb2LiMnBr5", "space_group": "Cmc2_1", "property": "Bader charges", "method": {"name": "r²SCAN+U+rVV10 (U = 1.7 eV on Mn), with Bader's analysis of the density", "program": "our DFT code", "known_error": "In our tests on over 100 crystals, our DFT code's and VASP's mean charges of an element differed by 0.01 e in the median, and by about 0.3 e at most, in perchlorates, where our DFT code's match a calculation with all the electrons."}, "notes": ["Sites are numbered by element in the order of the structure's list, and are given only where an element's atoms differ by 0.05 e or more.", "A Bader charge is not an oxidation state: in a salt it's usually smaller, and in an alloy it also counts how the atoms share the space.", "Our own script averages the atoms' charges, and gives any maximum of the density on a bond between two like atoms of a non-metal or metalloid to those atoms.", "The remaining notes are on the crystal's structure and ground state.", "In our tests on five chlorides and bromides, the gap in r²SCAN with a U was up to 1.5 eV too narrow.", "r²SCAN+U+rVV10 can choose the wrong magnetic order, or give one to a crystal that really has none."], "values": {"mean_charges_e": {"Rb": 0.84, "Li": 0.89, "Mn": 1.36, "Br": -0.79}, "charges_of_unlike_sites_e": {"Br1": -0.81, "Br2": -0.75, "Br3": -0.78, "Br4": -0.75, "Br5": -0.84}, "mean_basin_volumes_Å3": {"Rb": 27.8, "Li": 3.8, "Mn": 12.9, "Br": 40.6}}, "structure": {"cell": {"a": 4.221, "b": 19.412, "c": 13.55}, "sites": [["Rb", "4a", 0, 0.1103, 0], ["Rb", "4a", 0, 0.1303, 0.3795], ["Li", "4a", 0, 0.4342, 0.2421], ["Mn", "4a", 0, 0.2085, 0.6671], ["Br", "4a", 0, 0.0709, 0.6419], ["Br", "4a", 0, 0.284, 0.0357], ["Br", "4a", 0, 0.3069, 0.3048], ["Br", "4a", 0, 0.3416, 0.6864], ["Br", "4a", 0, 0.4994, 0.3944]], "relaxed_in": "r²SCAN+U+rVV10 (U = 1.7 eV on Mn)", "starting_structure": "a calculated one from the Alexandria database"}, "ground_state": {"method": "r²SCAN+U+rVV10", "program": "our DFT code", "energy_above_hull_meV_per_atom": 21, "magnetic_order": "antiferromagnetic"}, "run_times": {"this_property": ["Our DFT code, r²SCAN+U+rVV10 single point with Bader charges (36 atoms, 40 k-points, spin-polarised): 2.9 min on 16 vCPUs (Intel Xeon)."]}}